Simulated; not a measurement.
{"material": "amorphous Zr₂₉La₂₈Mg₂₈W₁₅", "family": "amorphous metals", "design": {"base": "Mg", "second": "Zr", "second_percent": 29, "third": "La", "third_percent": 28, "fourth": "W", "fourth_percent": 15}, "nominal_atomic_percent": {"La": 28.0, "Mg": 28.0, "W": 15.0, "Zr": 29.0}, "method": "The learned potential PET-MAD-S 1.6 cooled 6 melts of about 100 atoms (starting temperature 2000 to 2500 K) at 23 to 28 K/ps, with its pressure corrected to DFT's, to 45% of their starting temperature, and then to 300 K in a few ps. r²SCAN then relaxed each glass's atoms and volume at 0 K. So fast a quench leaves more disorder than a real glass has, and the composition may really crystallise or unmix. VASP then calculated the cells in r²SCAN at one k-point, without spin. A cell counts as relaxed if no force is over 0.15 eV/Å. A learned potential proposes how the ions follow a strain, and directions in which it slides are pinned. That can leave one cell's modulus a fifth too high. The moduli are Voigt's averages, an upper bound. Neighbours are counted within the mean of their solid-angle shells, and their means are over the atoms. The mean bond length averages each kind of bond's median. In the list of neighbours alone, the pairs of La with any metal are instead counted up to the first minimum in each pair's radial distribution function, pooled over our metallic glasses: 4.76 Å for La–La, 4.52 Å for La–Mg, 4.20 Å for La–W and 4.62 Å for La–Zr. Those minima are broad, and cutoffs that were 0.1 Å shorter would lower the count around La by 2%. The longest of those pairs needn't touch. The solid-angle shells leave out a large atom's furthest neighbours, so the mean coordination number is under this list's average of 12.9, and the mean bond length is shorter than it would be over this list's pairs. Counts up to those minima weren't in the check against measurements. The formation energy is from the elements' crystals and molecules, whose runs had their own cutoff and k-meshes, with no correction.", "check_against_measurements": {"summary": "Against measurements on amorphous metals, this method's mean error, and its root-mean-square error in a change, were: density 3% high and 9% (31 cases); Young's modulus 9% low and 17% (58 cases, and 2 with no value). Over amorphous materials of all sorts, they were 1% high and 2% for 50 bond lengths, and 1% high and 13% for 53 coordination numbers. No formation energy or thermal conductivity was compared. Magnetisations were compared almost only for alloys rich in Fe, Co and Ni. The spins start parallel, so a dilute alloy can keep a moment here and really be no ferromagnet, as Co₄₅Y₅₅ did, with 0.12 T.", "properties": {"density": {"bar": "missed, with an error in a change of 9%, against a bar of 5.5% and 80% for predicting no change", "least_change_taken_as_resolved": "10%"}, "Young's modulus": {"bar": "missed, with an error in a change of 17% (20% among films), against a bar of 11% and 81% for predicting no change", "least_change_taken_as_resolved": "22%"}}}, "density_g_per_cm3": {"mean": 6.333, "standard_error": 0.012, "cells": 6}, "youngs_modulus_gpa": null, "mean_coordination": {"mean": 12.157, "standard_error": 0.022, "cells": 6}, "mean_bond_length_angstrom": {"mean": 3.326, "standard_error": 0.007, "cells": 6}, "formation_energy_ev_per_atom": {"mean": 0.193, "standard_error": 0.009, "cells": 6}, "reuss_lower_bound_on_youngs_modulus_gpa": null, "neighbours": {"La": {"La": {"number": 4.774, "median_distance_angstrom": 3.837}, "Mg": {"number": 5.232, "median_distance_angstrom": 3.559}, "W": {"number": 1.435, "median_distance_angstrom": 3.37}, "Zr": {"number": 3.423, "median_distance_angstrom": 3.582}}, "Mg": {"La": {"number": 5.232, "median_distance_angstrom": 3.559}, "Mg": {"number": 3.476, "median_distance_angstrom": 3.149}, "W": {"number": 0.75, "median_distance_angstrom": 3.005}, "Zr": {"number": 2.339, "median_distance_angstrom": 3.221}}, "W": {"La": {"number": 2.678, "median_distance_angstrom": 3.37}, "Mg": {"number": 1.4, "median_distance_angstrom": 3.005}, "W": {"number": 2.044, "median_distance_angstrom": 2.705}, "Zr": {"number": 5.089, "median_distance_angstrom": 2.973}}, "Zr": {"La": {"number": 3.305, "median_distance_angstrom": 3.582}, "Mg": {"number": 2.259, "median_distance_angstrom": 3.221}, "W": {"number": 2.632, "median_distance_angstrom": 2.973}, "Zr": {"number": 4.77, "median_distance_angstrom": 3.215}}}, "notes_on_the_results": {"why_null": "Values of youngs_modulus_gpa and reuss_lower_bound_on_youngs_modulus_gpa that aren't known to be sound are left out."}, "run_times": ["melt and quench on the learned potential PET-MAD-S 1.6 (with VASP's single points, to correct its pressure), 6 runs (100 atoms): 7,442 to 10,130 s each on 4 vCPUs (AMD EPYC).", "r²SCAN relaxation in VASP, 6 runs (100 atoms): 1,752 to 5,318 s each on 16 vCPUs (AMD EPYC, Intel Xeon).", "r²SCAN elastic constants in VASP, 6 runs (100 atoms): 2,930 to 6,351 s each on 16 vCPUs (AMD EPYC, Intel Xeon)."]}